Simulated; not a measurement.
{"formula": "CaSn(H2PO2)6", "space_group": "R-3", "property": "effective masses", "method": {"name": "r²SCAN+rVV10 without spin–orbit coupling or phonons, as the bare bands' conductivity masses, averaged over each edge's carriers at 300 K", "program": "The DFT code and BoltzTraP2 26.3.1"}, "notes": ["A carrier's mass is the harmonic mean over directions.", "The distance to the next band is the least at one k-point, among the states within 0.1 eV of the edge.", "Coordinates of k are in the reciprocal axes of the conventional cell.", "The remaining notes are on the crystal's structure and ground state.", "The gap in r²SCAN+rVV10 is typically 20 to 30% too narrow, by our tests."], "caution": "Some of these results are doubtful; see the notes after them.", "values": {"electron_mass_mₑ": 4.0, "electron_masses_by_direction_mₑ": {"in the ab plane": 6.2, "along c": 2.4}, "electron_density_of_states_mass_mₑ": 6.6, "effective_density_of_conduction_states_at_300_K_per_cm3": 4.2e+20, "conduction_bottom_at": "near k = (0, 0, 0.8)", "distance_to_the_next_conduction_band_eV": 1.22, "hole_mass_mₑ": 4.6, "hole_masses_by_direction_mₑ": {"in the ab plane": 4.6, "along c": 4.4}, "hole_density_of_states_mass_mₑ": 4.6, "effective_density_of_valence_states_at_300_K_per_cm3": 2.5e+20, "valence_top_at": "zone-boundary point k = (0, 1, 0.5)", "distance_to_the_next_valence_band_eV": 0.16}, "structure": {"cell": {"a": 11.644, "c": 9.729}, "sites": [["Ca", "3a", 0, 0, 0], ["Sn", "3b", 0, 0, 0.5], ["H", "18f", 0.0071, 0.3636, 0.9445], ["H", "18f", 0.0375, 0.5123, 0.3157], ["P", "18f", 0.0332, 0.8121, 0.7174], ["O", "18f", 0.0496, 0.8691, 0.8585], ["O", "18f", 0.0581, 0.1654, 0.3819]], "relaxed_in": "r²SCAN+rVV10", "starting_structure": "a measured one from the Crystallography Open Database"}, "ground_state": {"method": "r²SCAN+rVV10", "program": "dft", "energy_above_hull_meV_per_atom": 63, "magnetic_order": "none"}, "notes_on_the_results": {"on_the_method": {"known_error": "We have no test on bands as narrow as its electrons' and holes', whose masses depend strongly on the functional, and whose real carriers often hop as small polarons."}}, "run_times": {"this_property": ["r²SCAN+rVV10 single point with band energies, 5 runs (32 atoms, 3×3×3 k-mesh): from 11 s (bands at 57 k-points) to 25 s (bands at 320 k-points) on 16 vCPUs (AMD EPYC), summing to 96 s.", "r²SCAN+rVV10 single point with band energies (32 atoms, 3×3×3 k-mesh, bands at 1 k-point): 12 s on 4 vCPUs (AMD EPYC).", "BoltzTraP2, band interpolation and Boltzmann transport (32 atoms, 6 bands, 279 irreducible k-points): 5 s on 4 vCPUs (AMD EPYC).", "Together these used 27 vCPU-minutes."]}}